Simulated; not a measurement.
{"formula": "SnSbF5", "space_group": "Cc", "property": "large polarons", "method": {"name": "r²SCAN, by Fröhlich's model and Feynman's solution of it, from the band masses, the Born charges and the vibrations at Γ", "program": "dft", "known_error": "In our tests on six simple semiconductors and halides, the electrons' coupling lay within 20% of the value that follows from measurements in five (listed by Devreese, arXiv:cond-mat/0004497) and was half of it in CuCl (whose measured phonon we took from memory), and holes, edges of d or f bands and compounds of Pb, Bi or Po weren't tested."}, "notes": ["Spin–orbit coupling is left out. Where an edge is made of the levels of Sn or Sb, other than s levels, it can change that carrier's mass severalfold, and the other values change with the mass.", "Masses are in electron masses, at the polar phonons' energy from each band edge, and α is the Fröhlich coupling. The model leaves out short-range forces, which can trap a carrier whatever its α.", "Here k is in the reciprocal vectors of the cell that is given.", "The remaining notes are on the crystal's structure and ground state.", "The gap of a halide in r²SCAN is typically 25 to 35% too narrow, by our tests."], "caution": "Some of these results are doubtful; see the notes after them.", "values": {"electron_frohlich_coupling": null, "electron_polaron_binding_meV": null, "electron_polaron_mass_m_e": null, "hole_frohlich_coupling": 7.74, "hole_polaron_binding_meV": null, "hole_polaron_mass_m_e": null, "mean_longitudinal_polar_phonon_meV": 44}, "structure": {"cell": {"a": 7.699, "b": 6.917, "c": 9.104, "beta": 101.02}, "sites": [["Sn", "4a", 0, 0.0091, 0], ["Sb", "4a", -0.0103, 0.5242, 0.7882], ["F", "4a", 0.0809, 0.2272, 0.8633], ["F", "4a", -0.0393, 0.2125, 0.1642], ["F", "4a", 0.1152, 0.4486, 0.6352], ["F", "4a", 0.2395, 0.6439, 0.8765], ["F", "4a", 0.2755, 0.0657, 0.1148]], "relaxed_in": "r²SCAN", "starting_structure": "a calculated one from the Alexandria database"}, "ground_state": {"method": "r²SCAN", "program": "dft", "energy_above_hull_meV_per_atom": 33, "magnetic_order": "none"}, "notes_on_the_results": {"notes": ["ε∞ is 3.05 and ε₀ is 23.9, and 1/ε∞ − 1/ε₀, as a mean over directions, is 0.273. The longitudinal polar modes that screen most lie between 21 and 63 meV. One mean stands for them only roughly.", "Electrons, at the zone-boundary point k = (0.5, 0.5, 0): the conductivity mass is 1.4, and α uses ⟨√m⟩² = 2.0. Summed over the polar modes, α is 7.01, and with a mean phonon of 45 meV the length √(ħ/2mω) is 6.6 Å. The polaron is bound by 366 meV, and its mass is 160. With the band's anisotropy, the coupling is taken to add to the polaron's mass as α = 10.08 would in a round band. By direction and band, the masses run from about 0.73 to 29 or more, so one mass stands for them only roughly. The polaron's binding and mass are unsure, since so strongly coupled a carrier may well trap itself and hop, which a large polaron's model doesn't describe. None of these numbers for the electrons counts as a value, since in r²SCAN another valley at the zone-boundary point k = (1, 0, 0), or a flat stretch of the band, lies within 0.05 eV of their edge, and the model leaves that out.", "Holes, at Γ: the conductivity mass is 2.2, and α uses ⟨√m⟩² = 2.4. Summed over the polar modes, α is 7.74, and with a mean phonon of 44 meV the length √(ħ/2mω) is 6.0 Å. The polaron is bound by 404 meV, and its mass is 110. With the band's anisotropy, the coupling is taken to add to the polaron's mass as α = 8.65 would in a round band. By direction and band, the masses run from about 1.6 to 6.9 or more, so one mass stands for them only roughly. The polaron's binding and mass count as no value, since so strongly coupled a carrier may well trap itself and hop, which a large polaron's model doesn't describe.", "The lowest vibration at Γ, at 24 cm⁻¹, is too near zero to tell whether the crystal would distort.", "The remaining notes are on the crystal's structure and ground state.", "The crystal's relaxation moved far from the starting structure.", "The crystal lies 33 meV per atom above another structure of this formula, one built by analogy with a form of BaSbF₅, in space group Pbcm."]}, "run_times": {"this_property": ["r²SCAN DFPT Γ-point phonons, permittivity and Born charges with their ground state (14 atoms, 48 k-points, further k-points of its own for the field's response): 34 s on 16 vCPUs (Intel Xeon).", "r²SCAN single point with band energies, 2 runs (14 atoms, 48 k-points): 19 s (bands at 105 k-points) and 26 s (bands at 189 k-points) on 16 vCPUs (Intel Xeon).", "r²SCAN single point with band energies, 2 runs (14 atoms, 48 k-points, bands at 5 k-points): 10 to 20 s each on 4 vCPUs (Intel Xeon).", "Together these used 23 vCPU-minutes."]}}